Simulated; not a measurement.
{"formula": "C6H12N2O4Pd", "space_group": "P-1", "property": "relaxed structure and formation energy", "method": {"name": "r²SCAN+rVV10", "program": "dft", "known_error": "On molecular and organic crystals with hydrogen in our tests, none with a Hubbard U, it put 14 formation energies 0.1 eV per atom below their measured enthalpies, and made volumes 5% too small, on average. Its competing phases and elements may have used any of our builds. Put on one zero, their energies agreed within 0.13 meV per atom in nine of ten, but about one magnetic run in fifty ended in another state."}, "notes": ["The hull is built from a list of measured and predicted phases of these elements, in the same method. Most of those were relaxed by a learned potential and then loosely by DFT, which in a few left the potential's cell as it was.", "In our tests the cohesive energies of 22 transition metals missed by 0.4 eV per atom on average, and a compound carries its elements' errors in proportion.", "The formation energy leaves out zero-point energy, which matters with so much hydrogen, and in our tests those of compounds rich in N–H bonds lay 0.06 to 0.19 eV per atom below their measured enthalpies.", "The cohesive energy is relative to free atoms, and not to free molecules.", "An organic compound can lie far above the hull and still keep, since its bonds change only over high barriers.", "The groups are judged by their atoms' distances, and leave out bonds to metals.", "A label such as N1 counts that element's sites, in the structure's order.", "The formation energy is relative to N₂ molecules, H₂ molecules, fcc Pd (ferromagnetic in r²SCAN+rVV10, unlike the real metal; the moments lower that metal by about 10 meV per Pd atom), graphite and O₂ molecules.", "Our list of phases has no other structure of this formula, so none was compared.", "In a crystal of molecules, the gap in r²SCAN+rVV10 was typically 35 to 45% narrower than by G₀W₀ in our tests."], "values": {"formation_energy_eV_per_atom": -0.48, "energy_above_hull_meV_per_atom": 128, "cohesive_energy_eV_per_atom": 4.47, "band_gap_eV": 3.3, "gap_is_direct": true, "least_direct_gap_eV": 3.3, "density_g_per_cm3": 2.27, "volume_Å3_per_atom": 8.28, "magnetic_order": "none", "covalent_groups_of_non_metals_per_formula_unit": {"C3H10N2": 1, "C3H2O4": 1}, "dimensions_of_bonding": 0, "is_polar": false, "nearest_neighbours_Å": {"N–H": 1.03, "H–C": 1.09, "C–O": 1.23, "Pd–O": 2.03}, "neighbours": {"N1 and N2": "2 H at 1.03 Å (108° apart), 1 C at 1.47 to 1.48 Å and 1 Pd at 2.03 Å (C–N–Pd 117 to 118°)", "H1 and H8": "1 N at 1.03 Å, facing 1 O at 2.03 Å (N–H···O 144 to 154°)", "H2 and H9": "1 N at 1.03 Å, facing 1 O at 1.93 to 1.99 Å (N–H···O 148 to 158°)", "H3, H4, H5, H6, H7, H10, H11 and H12": "1 C at 1.09 to 1.10 Å", "Pd": "2 O at 2.03 Å and 2 N at 2.03 Å [PdO₂N₂ square, angles 86 to 95°]", "C1 and C2": "2 H at 1.09 Å (107 to 108° apart), 1 N at 1.47 to 1.48 Å and 1 C at 1.51 to 1.52 Å (N–C–C 112 to 113°)", "C3 and C4": "2 H at 1.09 to 1.10 Å (107 to 110° apart) and 2 C at 1.51 to 1.52 Å (C–C–C 111 to 114°)", "C5 and C6": "2 O at 1.23 to 1.29 Å (122° apart) and 1 C at 1.52 Å", "O1 and O2": "1 C at 1.23 to 1.24 Å", "O3 and O4": "1 C at 1.29 Å and 1 Pd at 2.03 Å (C–O–Pd 121°)"}, "lowest_mixture_of_other_formulas": [{"formula": "(NH4)2CO3·H2O", "space_group": "Pnma", "share_of_atoms": 0.34, "formation_energy_eV_per_atom": -0.855, "structure_is_from": "OQMD"}, {"formula": "NH3·H2O", "space_group": "Pbca", "share_of_atoms": 0.28, "formation_energy_eV_per_atom": -0.675}, {"formula": "C", "share_of_atoms": 0.22}, {"formula": "H2O", "space_group": "R-3", "share_of_atoms": 0.12, "formation_energy_eV_per_atom": -1.067, "structure_is_from": "the Materials Project"}, {"formula": "Pd", "share_of_atoms": 0.04}], "energy_above_that_mixture_meV_per_atom": 128}, "measured": ["Measured at 123 K: a = 4.430 Å, b = 8.940 Å, c = 11.400 Å, α = 106.93°, β = 90.83° and γ = 95.03° (Odoko and Okabe, Acta Crystallographica E, 2007; COD 2212376). The relaxed volume is 3.8% smaller. In the measured cell, the relaxed fractional coordinates put every atom but H within 0.08 Å of its measured place, and every H within 0.21 Å. A measured place of H is often rough, above all where it was found with X-rays, which hardly see H and put it too near the atom that it is bonded to.", "Measured: volume 8.60 Å³/atom (123 K, diffraction)."], "structure": {"cell": {"a": 4.354, "b": 8.854, "c": 11.336, "alpha": 107.71, "beta": 90.71, "gamma": 95.78}, "sites": [["N", "2i", 0.0521, 0.3498, 0.3468], ["N", "2i", 0.0589, 0.3588, 0.0851], ["H", "2i", 0.0827, 0.6365, 0.9865], ["H", "2i", 0.0916, 0.6481, 0.5816], ["H", "2i", 0.1322, 0.876, 0.9527], ["H", "2i", 0.1364, 0.886, 0.7365], ["H", "2i", 0.11, 0.1794, 0.6682], ["H", "2i", 0.2133, 0.1361, 0.3501], ["H", "2i", 0.2205, 0.1486, 0.9766], ["H", "2i", 0.2599, 0.4122, 0.3844], ["H", "2i", 0.2669, 0.4224, 0.0813], ["H", "2i", 0.3308, 0.0358, 0.1385], ["H", "2i", 0.4485, 0.077, 0.6432], ["H", "2i", 0.4906, 0.2377, 0.1899], ["Pd", "2i", 0.1416, 0.529, 0.7558], ["C", "2i", 0.0929, 0.181, 0.2847], ["C", "2i", 0.0985, 0.1892, 0.0625], ["C", "2i", 0.2722, 0.1585, 0.1681], ["C", "2i", 0.3633, 0.1934, 0.6731], ["C", "2i", 0.4714, 0.283, 0.8063], ["C", "2i", 0.4711, 0.2877, 0.5864], ["O", "2i", 0.3512, 0.7665, 0.4961], ["O", "2i", 0.3453, 0.7716, 0.1376], ["O", "2i", 0.3649, 0.4177, 0.8578], ["O", "2i", 0.3693, 0.4246, 0.6027]], "relaxed_in": "r²SCAN+rVV10", "before_relaxation": {"source": "a measured one from the Crystallography Open Database", "space_group": "P-1", "cell": {"a": 4.43, "b": 8.94, "c": 11.4, "alpha": 106.93, "beta": 90.83, "gamma": 95.03}, "sites": [["N", "2i", 0.0457, 0.3511, 0.3482], ["N", "2i", 0.0509, 0.3584, 0.0887], ["H", "2i", 0.0597, 0.6329, 0.9753], ["H", "2i", 0.0672, 0.6428, 0.5859], ["H", "2i", 0.105, 0.8696, 0.9452], ["H", "2i", 0.1093, 0.8766, 0.7294], ["H", "2i", 0.1492, 0.1819, 0.672], ["H", "2i", 0.196, 0.1438, 0.3475], ["H", "2i", 0.2029, 0.1535, 0.9934], ["H", "2i", 0.229, 0.402, 0.3759], ["H", "2i", 0.2345, 0.4101, 0.0886], ["H", "2i", 0.3158, 0.0514, 0.1476], ["H", "2i", 0.4497, 0.0985, 0.654], ["H", "2i", 0.4505, 0.2273, 0.1918], ["Pd", "2i", 0.1498, 0.5311, 0.7556], ["C", "2i", 0.0878, 0.1832, 0.2899], ["C", "2i", 0.0925, 0.1901, 0.0675], ["C", "2i", 0.2629, 0.1588, 0.1734], ["C", "2i", 0.3688, 0.1999, 0.6779], ["C", "2i", 0.4721, 0.2875, 0.8105], ["C", "2i", 0.4753, 0.2928, 0.5904], ["O", "2i", 0.3531, 0.7619, 0.4907], ["O", "2i", 0.3559, 0.7687, 0.1324], ["O", "2i", 0.3703, 0.4224, 0.859], ["O", "2i", 0.376, 0.429, 0.6057]]}}, "notes_on_the_results": {"notes": ["DFT reaches this structure both by itself and after a learned potential has taken the relaxation's first steps. No distortion of lower symmetry was looked for, except any that an order of spins or orbitals brings, so the crystal may be unstable against one.", "The strongest bonds, judged by their lengths, form separate PdC₆O₄N₂H₁₂ groups, and the shortest contact between those is H–O at 1.93 Å. Between atoms other than H it is N–O at 2.85 Å.", "The relaxed crystal is itself among the listed phases, and the Materials Project or the COD lists a sample in its space group.", "No moments survive from a start with parallel spins.", "The band gap is direct, at a point near k = (−0.48, 0.08, 0.04). The valence bands are as high at the zone-boundary point k = (0.5, 0, −0.5), to within 0.01 eV. Here k is in the reciprocal axes of the conventional cell."]}, "run_times": {"relaxation_and_ground_state": ["The learned potential PET-MAD, first guess at the structure, which DFT may not use (50 atoms): 21 s on 4 vCPUs (Intel Xeon).", "r²SCAN+rVV10 single point, 2 runs (50 atoms, 30 k-points, spin-polarised): 12 to 14 s each on 16 vCPUs (AMD EPYC).", "r²SCAN+rVV10 relaxation, 4 runs (50 atoms): from 13 s (16 k-points, 5 steps) to 31 s (30 k-points, 13 steps) on 16 vCPUs (AMD EPYC), summing to 84 s.", "r²SCAN+rVV10 single point with band energies, 3 runs (50 atoms, 30 k-points): from 11 s (bands at 29 k-points) to 20 s (bands at 106 k-points) on 16 vCPUs (AMD EPYC), summing to 42 s.", "Together these used 42 vCPU-minutes."]}}